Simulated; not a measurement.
{"formula": "Mg2Co3CrS8", "space_group": "R-3m", "property": "orbital make-up of the electronic states", "method": {"name": "r²SCAN, with Löwdin's projections of the states", "program": "our DFT code", "known_error": "In our tests on 61 crystals, our DFT code and VASP agreed within 0.05 eV on a centre and 1 point on a share nine times in ten, but another choice of orbitals often changes a share by 10 to 60% of itself, and typically moves a centre by 0.1 eV, or by 0.3 for an early metal's d and 0.7 for a metal's p."}, "notes": ["Our DFT code projects the states on free atoms' orbitals, made orthogonal by Löwdin's method, and our own script averages over energy, so counts and shares are approximate.", "A shell's centre is the mean energy of the middle 80% of its filled states, over all its element's atoms, and its marks are the means around their 10% and 90% points. Its count includes its share of the bonds, so a formally empty shell has one too.", "Energies are from the valence-band top, and states are counted down to −12 eV, or −17 for Cr 3d and S 3p. A shell may have gaps between its marks, so its centre is a mean and needn't be a level. Weight in a distant band can pull a mark far out, and the centre too.", "The shares of the highest filled and the lowest empty state are means over any states that are degenerate with them. Those within 0.3 eV can differ, since a flatter band nearby can outweigh that state.", "The rest of the states lies in shells that aren't named, such as most elements' outer s, or in no orbital, as between the atoms. Most metals' empty p shells aren't projected on, so their neighbours' counts and shares take in part of that weight.", "The remaining notes are on the crystal's structure and ground state.", "r²SCAN can choose the wrong magnetic order, or give one to a crystal that really has none."], "caution": "The crystal's structure or ground state is in some doubt; see the notes after the results.", "structure": {"cell": {"a": 6.966, "c": 17.15}, "sites": [["Mg", "6c", 0, 0, 0.3749], ["Co", "9d", 0.5, 0, 0.5], ["Cr", "3a", 0, 0, 0], ["S", "6c", 0, 0, 0.2322], ["S", "18h", 0.1481, 0.8519, 0.0926]], "relaxed_in": "r²SCAN", "starting_structure": "a calculated one from the Materials Project"}, "values": {"filled_shells": {"Co 3d": {"electrons_per_atom": 7.6, "centre_eV": -1.41, "lower_mark_eV": -3.7, "upper_mark_eV": -0.4}, "Cr 3d": {"electrons_per_atom": 4.7, "centre_eV": -1.89, "lower_mark_eV": -5.5, "upper_mark_eV": -0.6}, "S 3p": {"electrons_per_atom": 4.8, "centre_eV": -3.09, "lower_mark_eV": -5.2, "upper_mark_eV": -0.7}}, "shares_within_0.3_eV_of_the_valence_band_top_percent": {"S 3p": 53, "Co 3d": 42, "Cr 3d": 3, "the rest": 2}, "shares_within_0.3_eV_of_the_conduction_band_bottom_percent": {"Co 3d": 56, "S 3p": 27, "Cr 3d": 2, "the rest": 14}, "shares_of_the_highest_filled_state_percent": {"S 3p": 58, "Co 3d": 35, "Cr 3d": 5, "the rest": 2}, "shares_of_the_lowest_empty_state_percent": {"Co 3d": 58, "S 3p": 24, "Cr 3d": 3, "the rest": 15}}, "ground_state": {"method": "r²SCAN", "program": "our DFT code", "energy_above_hull_meV_per_atom": 74, "magnetic_order": "antiferromagnetic"}, "notes_on_the_results": {"notes": ["The remaining notes are on the crystal's structure and ground state.", "Without a U, the gap in r²SCAN of a compound with moments on an open d shell can be several times too narrow."]}, "run_times": {"this_property": ["Our DFT code, r²SCAN single point with density of states (28 atoms, 5×5×5 k-mesh, 10×10×10 k-mesh for the density of states, spin-polarised): 2.1 min on 16 vCPUs (AMD EPYC)."]}}